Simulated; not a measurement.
{"material": "amorphous Si₉₃La₇ oxide", "family": "silicate glasses and oxynitrides", "design": {"base": "Si", "second": "La", "second_percent": 7, "third": null, "third_percent": 0, "fourth": null, "fourth_percent": 0, "nitrogen": 0}, "nominal_atomic_percent": {"La": 2.36, "O": 66.27, "Si": 31.37}, "method": "One cell of this glass, which learned potentials quenched from the melt and DFT then relaxed. One cell's values scatter about the glass's. Springs kept the hot anions from pairing. So fast a quench leaves more disorder than a real glass has, and the composition may really crystallise or unmix. VASP then calculated the cells in r²SCAN+rVV10 at one k-point, without spin. A cell counts as relaxed if no force is over 0.15 eV/Å. A learned potential proposes how the ions follow a strain or a field, and directions in which it slides are pinned. That can leave one cell's modulus a fifth too high. The moduli are Voigt's averages, an upper bound. Neighbours are counted within 1.32 times the cation's usual distance to its three nearest anions, and their means are over the cations. The mean bond length averages each kind of bond's median. The formation energy is from the elements' crystals and molecules, whose runs had their own cutoff and k-meshes, with no correction. The electrons' responses are plain r²SCAN's. The spectrum is of independent electrons on a finer mesh, with the empty bands raised by HSE06's shift. Tauc's line is fitted where α is 30,000 to 200,000 per cm, and no gap is given where it ends well below the cells' lowest transitions. The index is at 633 nm, from ε∞ in a finite field, with that spectrum's dispersion.", "check_against_measurements": {"summary": "Against measurements on dense films and bulk glasses of oxides and oxynitrides, this method's mean error, and its root-mean-square error in a change, were: density 1% low and 5% (45 cases); Young's modulus 18% low and 21% (29 cases); index 1% high and 3% (34 cases); dielectric constant κ 3% low and 37% (76 cases); Tauc gap 13% low and 23% (31 cases, and 1 with no value). Over amorphous materials of all sorts, they were 1% high and 2% for 50 bond lengths, and 1% high and 13% for 53 coordination numbers. No formation energy or thermal conductivity was compared.", "properties": {"density": {"bar": "met", "least_change_taken_as_resolved": "12%"}, "Young's modulus": {"bar": "missed, with an error in a change of 21% (23% among films), against a bar of 11% and 64% for predicting no change", "least_change_taken_as_resolved": "26%"}, "refractive index": {"bar": "missed, with an error in a change of 4.1% among films, against a bar of 3.5% and 19% for predicting no change", "least_change_taken_as_resolved": "7%"}, "dielectric constant κ": {"bar": "missed, with an error in a change of 37% (45% among films), against a bar of 15% and 90% for predicting no change", "least_change_taken_as_resolved": "45%"}, "Tauc gap": {"bar": "missed, with an error in a change of 23%, against a bar of 9% and 39% for predicting no change", "least_change_taken_as_resolved": "26%"}, "mean bond length": {"bar": "missed, with an error in a change of 2.7% among films, against a bar of 2% and 22% for predicting no change", "least_change_taken_as_resolved": "4%"}, "mean coordination number": {"bar": "missed, with an error in a change of 13% (15% among films), against a bar of 10% and 69% for predicting no change", "least_change_taken_as_resolved": "17%"}}}, "atoms_in_the_cell": {"La": 2, "O": 65, "Si": 31}, "density_g_per_cm3": 2.4, "youngs_modulus_gpa": 65.536, "mean_coordination": 4.091, "mean_bond_length_angstrom": 1.689, "formation_energy_ev_per_atom": -2.991, "static_dielectric_constant": 4.339, "refractive_index": 1.479, "tauc_gap_ev": 7.047, "bulk_modulus_gpa": 38.202, "shear_modulus_gpa": 26.99, "electronic_dielectric_constant": 2.165, "hse06_gap_between_levels_at_gamma_ev": 6.095, "failures": [], "structure_from_the_learned_potential": {"cubic_cell_side_angstrom": 11.485, "positions_angstrom": {"La": [[4.032, 7.567, 3.664], [4.28, 3.486, 9.387]], "O": [[2.149, 0.332, 9.342], [3.198, 1.23, 1.081], [0.317, 8.231, 2.505], [6.952, 3.719, 2.253], [5.659, 1.586, 3.171], [2.093, 2.653, 10.703], [2.879, 4.507, 4.244], [5.888, 6.127, 6.785], [9.744, 11.21, 10.658], [3.279, 0.68, 3.963], [6.28, 3.225, 10.187], [3.542, 6.954, 5.762], [4.665, 8.237, 10.774], [1.898, 3.342, 1.968], [6.153, 8.526, 1.851], [10.385, 6.331, 3.884], [11.256, 0.93, 6.499], [2.521, 8.46, 1.131], [6.742, 9.803, 11.143], [1.036, 10.395, 7.493], [6.219, 5.133, 4.299], [8.306, 1.56, 2.902], [1.107, 10.879, 4.902], [0.376, 0.905, 11.333], [1.69, 10.588, 2.458], [7.741, 6.254, 2.18], [6.832, 1.597, 0.815], [4.955, 0.957, 10.673], [8.471, 10.414, 8.611], [7.721, 10.61, 2.001], [1.061, 7.441, 4.858], [3.755, 6.72, 8.377], [1.339, 7.561, 7.612], [3.818, 4.58, 6.887], [4.041, 3.726, 0.3], [6.084, 7.672, 4.608], [5.423, 6.03, 1.867], [5.911, 10.878, 7.871], [10.494, 7.104, 6.408], [0.391, 3.738, 4.246], [5.489, 0.478, 5.576], [3.205, 9.38, 8.371], [10.347, 10.007, 6.18], [9.098, 8.429, 4.535], [10.165, 0.017, 1.81], [4.998, 1.924, 7.924], [6.629, 8.576, 8.805], [0.875, 5.298, 6.369], [8.952, 10.985, 4.26], [3.436, 0.057, 7.058], [6.925, 7.198, 11.195], [1.915, 2.974, 6.187], [1.221, 5.786, 2.747], [10.756, 3.309, 6.796], [9.496, 1.36, 8.42], [3.281, 10.404, 11.155], [8.215, 6.173, 5.553], [5.108, 10.89, 1.418], [0.376, 2.148, 8.873], [2.183, 7.979, 10.138], [4.414, 2.708, 5.154], [3.362, 9.562, 4.195], [7.696, 9.607, 6.361], [7.502, 0.914, 9.946], [0.215, 9.847, 0.457]], "Si": [[0.339, 6.947, 3.469], [2.404, 10.792, 3.924], [1.175, 9.299, 1.647], [2.47, 10.807, 8.093], [2.849, 2.801, 0.733], [6.909, 2.122, 2.318], [1.588, 4.274, 3.251], [6.617, 7.061, 1.299], [8.839, 0.255, 9.426], [4.127, 0.141, 0.338], [6.618, 6.375, 5.342], [0.619, 6.886, 6.343], [8.97, 9.801, 5.36], [4.267, 6.175, 6.91], [6.455, 10.023, 1.247], [8.829, 0.041, 2.745], [0.527, 3.796, 5.887], [7.15, 9.86, 7.876], [5.006, 0.539, 7.146], [6.239, 8.453, 10.371], [10.802, 1.924, 7.669], [10.842, 11.232, 0.35], [3.183, 8.785, 11.144], [6.419, 1.755, 10.753], [1.207, 1.445, 10.06], [2.603, 7.881, 8.564], [3.271, 3.69, 5.625], [6.593, 5.174, 2.734], [0.199, 10.897, 6.214], [9.517, 6.985, 5.107], [4.701, 1.299, 4.429]]}}, "structure_relaxed_by_dft": {"cubic_cell_side_angstrom": 11.483, "positions_angstrom": {"La": [[4.042, 7.577, 3.673], [4.303, 3.526, 9.398]], "O": [[2.159, 0.33, 9.348], [3.2, 1.237, 1.079], [0.316, 8.246, 2.514], [6.935, 3.715, 2.26], [5.66, 1.566, 3.164], [2.099, 2.659, 10.701], [2.876, 4.511, 4.246], [5.89, 6.129, 6.795], [9.759, 11.205, 10.649], [3.269, 0.693, 3.966], [6.292, 3.219, 10.192], [3.542, 6.959, 5.766], [4.661, 8.236, 10.779], [1.894, 3.347, 1.969], [6.154, 8.522, 1.849], [10.384, 6.332, 3.877], [11.264, 0.931, 6.492], [2.526, 8.461, 1.147], [6.747, 9.798, 11.138], [1.037, 10.395, 7.494], [6.189, 5.138, 4.303], [8.31, 1.563, 2.9], [1.1, 10.868, 4.895], [0.395, 0.903, 11.341], [1.679, 10.61, 2.443], [7.732, 6.249, 2.192], [6.83, 1.59, 0.816], [4.959, 0.947, 10.665], [8.465, 10.391, 8.616], [7.723, 10.609, 2.0], [1.062, 7.439, 4.86], [3.755, 6.716, 8.384], [1.342, 7.558, 7.615], [3.817, 4.585, 6.881], [4.046, 3.737, 0.314], [6.102, 7.678, 4.614], [5.411, 6.027, 1.859], [5.913, 10.896, 7.88], [10.492, 7.094, 6.403], [0.388, 3.743, 4.249], [5.486, 0.48, 5.577], [3.208, 9.379, 8.371], [10.343, 10.0, 6.178], [9.09, 8.423, 4.535], [10.168, 0.011, 1.805], [4.979, 1.945, 7.914], [6.604, 8.574, 8.795], [0.889, 5.294, 6.378], [8.956, 10.981, 4.256], [3.434, 0.061, 7.053], [6.916, 7.187, 11.19], [1.921, 2.967, 6.183], [1.228, 5.796, 2.747], [10.758, 3.307, 6.8], [9.495, 1.334, 8.405], [3.27, 10.403, 11.157], [8.214, 6.154, 5.542], [5.106, 10.885, 1.414], [0.374, 2.131, 8.875], [2.181, 7.976, 10.142], [4.425, 2.717, 5.141], [3.345, 9.566, 4.164], [7.686, 9.613, 6.358], [7.507, 0.901, 9.948], [0.219, 9.835, 0.446]], "Si": [[0.341, 6.954, 3.468], [2.392, 10.805, 3.913], [1.176, 9.306, 1.648], [2.472, 10.809, 8.092], [2.849, 2.808, 0.735], [6.907, 2.118, 2.317], [1.585, 4.281, 3.251], [6.615, 7.056, 1.298], [8.84, 0.24, 9.422], [4.124, 0.142, 0.336], [6.617, 6.37, 5.345], [0.621, 6.882, 6.346], [8.963, 9.798, 5.359], [4.267, 6.178, 6.912], [6.457, 10.022, 1.246], [8.834, 0.041, 2.743], [0.53, 3.794, 5.89], [7.138, 9.859, 7.874], [5.003, 0.55, 7.148], [6.234, 8.45, 10.366], [10.8, 1.918, 7.666], [10.852, 11.228, 0.347], [3.179, 8.783, 11.151], [6.423, 1.742, 10.749], [1.219, 1.446, 10.063], [2.603, 7.883, 8.567], [3.277, 3.687, 5.622], [6.576, 5.171, 2.739], [0.197, 10.89, 6.212], [9.512, 6.977, 5.103], [4.701, 1.299, 4.425]]}}, "run_times": ["melt and quench on the learned potential PET-MAD-S 1.6, 6 runs (98 to 101 atoms): 2,945 to 5,083 s each on 4 vCPUs (AMD EPYC, Intel Xeon).", "r²SCAN+rVV10 relaxation in VASP, 6 runs (98 to 101 atoms): 247 to 1,398 s each on 16 vCPUs (AMD EPYC, Intel Xeon).", "r²SCAN response to a field in VASP, 4 runs (98 to 101 atoms): 908 to 2,475 s each on 16 vCPUs (AMD EPYC, Intel Xeon).", "r²SCAN+rVV10 force constants in VASP, 4 runs (98 to 101 atoms): 487 to 1,008 s each on 16 vCPUs (AMD EPYC, Intel Xeon).", "r²SCAN+rVV10 elastic constants in VASP, 6 runs (98 to 101 atoms): 761 to 1,319 s each on 16 vCPUs (AMD EPYC, Intel Xeon).", "HSE06 levels in VASP, 4 runs (98 to 101 atoms): 157 to 538 s each on 16 vCPUs (AMD EPYC, Intel Xeon).", "r²SCAN optical spectrum in VASP, 4 runs (98 to 101 atoms): 435 to 1,452 s each on 16 vCPUs (AMD EPYC, Intel Xeon)."]}